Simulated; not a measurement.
{"formula": "NiRuSi", "space_group": "Pnma", "property": "relaxed structure and formation energy", "method": {"name": "r²SCAN", "program": "dft", "known_error": "On alloys and other crystals with few anions or none in our tests, it missed measured formation enthalpies by 0.05 eV per atom and volumes by 1.5% on average. Its competing phases and elements may have used any of our builds. Put on one zero, their energies agreed within 0.13 meV per atom in nine of ten, but about one magnetic run in fifty ended in another state."}, "notes": ["A learned potential took the relaxation's first steps, and DFT finished it. No distortion of lower symmetry was looked for, except any that an order of spins or orbitals brings, so the crystal may be unstable against one.", "The hull is built from a list of measured and predicted phases of these elements, in the same method. Most of those were relaxed by a learned potential and then loosely by DFT, which in a few left the potential's cell as it was.", "In our tests the cohesive energies of 22 transition metals missed by 0.4 eV per atom on average, and a compound carries its elements' errors in proportion.", "The states at the Fermi level are averaged over about 0.1 eV.", "The formation energy is relative to ferromagnetic fcc Ni, hcp Ru and diamond Si."], "values": {"formation_energy_eV_per_atom": -0.446, "energy_above_hull_meV_per_atom": 81, "cohesive_energy_eV_per_atom": 5.65, "band_gap_eV": 0.0, "states_at_fermi_level_per_eV_per_atom": 0.68, "unenhanced_sommerfeld_coefficient_mJ_per_K2_per_mol_of_atoms": 1.6, "density_g_per_cm3": 8.75, "volume_Å3_per_atom": 11.88, "magnetic_order": "none", "dimensions_of_bonding": 3, "is_polar": false, "nearest_neighbours_Å": {"Ni–Si": 2.33, "Ru–Si": 2.4}, "neighbours": {"Ni": "5 Si (1 at 2.33, 2 at 2.44 and 2 at 2.84 Å), 2 Ni at 2.54 Å and 6 Ru at 2.67 to 2.72 Å", "Ru": "5 Si (3 at 2.40, 1 at 2.43 and 1 at 2.56 Å), 6 Ni at 2.67 to 2.72 Å and 2 Ru at 2.91 Å", "Si": "5 Ni (1 at 2.33, 2 at 2.44 and 2 at 2.84 Å) and 5 Ru (3 at 2.40, 1 at 2.43 and 1 at 2.56 Å)"}, "shortest_distances_of_other_pairs_Å": {"Si–Si": 3.04}, "lowest_mixture_of_other_formulas": [{"formula": "Ni3RuSi2", "space_group": "Pmc2_1", "share_of_atoms": 0.667, "formation_energy_eV_per_atom": -0.538, "structure_is_from": "Alexandria"}, {"formula": "RuSi", "space_group": "P2_13", "share_of_atoms": 0.222, "formation_energy_eV_per_atom": -0.66, "structure_is_from": "the Materials Project"}, {"formula": "Ru", "share_of_atoms": 0.111}], "energy_above_that_mixture_meV_per_atom": 59}, "structure": {"cell": {"a": 4.99, "b": 3.995, "c": 7.149}, "sites": [["Ni", "4c", 0.0175, 0.25, 0.2162], ["Ru", "4c", 0.18, 0.25, 0.5786], ["Si", "4c", 0.1931, 0.25, 0.914]], "relaxed_in": "r²SCAN", "before_relaxation": {"source": "a calculated one from the Alexandria database", "space_group": "Pnma", "cell": {"a": 5.044, "b": 4.027, "c": 7.231}, "sites": [["Ni", "4c", 0.0172, 0.25, 0.2153], ["Ru", "4c", 0.1796, 0.25, 0.5783], ["Si", "4c", 0.1941, 0.25, 0.9125]]}}, "notes_on_the_results": {"notes": ["The crystal lies 81 meV per atom above another structure of this formula, one built by analogy with a form of FeNiSi, in space group Pnma too but with its atoms arranged differently. That structure has a formation energy of −0.527 eV per atom and 11.8 Å³ per atom, and is listed with 12 atoms in its primitive cell. On its own mesh of k-points, that structure's gap is zero in r²SCAN.", "No lower state came from starting with parallel or opposed spins."]}, "run_times": {"relaxation_and_ground_state": ["The learned potential PET-OMat, first guess at the structure, which DFT may not use (12 atoms): 7 s on 4 vCPUs (AMD EPYC).", "r²SCAN single point, 9 runs (12 atoms): from 12 s (72 k-points, spin-polarised) to 45 s (630 k-points) on 4 vCPUs (Intel Xeon), summing to 3.9 min.", "r²SCAN single point, 3 runs (spin-polarised, light settings): from 5 s (12 atoms, 224 k-points) to 27 s (24 atoms, 120 k-points) on 16 vCPUs, summing to 45 s.", "r²SCAN relaxation (12 atoms, 280 k-points, 6 steps): 6 s on 16 vCPUs (AMD EPYC).", "r²SCAN single point with band energies (12 atoms, 300 k-points, bands at 282 k-points): 14 s on 16 vCPUs (Intel Xeon).", "Together these used 33 vCPU-minutes."]}}